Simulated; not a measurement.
{"material": "amorphous B₀.₆Hf₀.₄O₁.₇ on monolayer MoTe₂", "family": "amorphous insulators on monolayer channels", "design": {"channel": "MoTe2", "host": "B", "guest": "Hf", "share": 0.4, "nitrogen": 0}, "what": "one periodic stack of amorphous B₀.₆Hf₀.₄O₁.₇ and monolayer MoTe₂, with two interfaces", "formula": "Hf24Mo12B36H8O106Te24", "method": "A stack is periodic, with one perfect trigonal prismatic sheet of 12 formula units between the two faces of a film of the insulator. The film was melted and quenched alone by the learned potential PET-MAD, with every mass set to 25 u, and four hydrogens on each face, which extra anions balance (two H₂O in an oxide). Restraints kept it within 21 Å, the anions apart, and each hydrogen on an anion near its face. That potential, with D3's dispersion, laid the sheet on the film and set the stack's height. Then r²SCAN+rVV10 relaxed its atoms for up to about eight steps at Γ, and r²SCAN at one other k-point lined up the sheet and the film's middle by the potentials at their atoms. The insulator's edges are medians over 6 cells of the glass alone, which PET-MAD quenched and r²SCAN relaxed. They are from PBE0 with 1/ε∞ of exact exchange, in one snapshot of PET-MAD's zero-point and 300 K vibrations. The sheet is cut from the 2H crystal, as r²SCAN+rVV10 relaxes that. Its edges are the free sheet's in HSE06, each moved as spin–orbit coupling moves r²SCAN's. The code is our DFT code, but for the crystal, the spin–orbit shifts and the glass's ε∞, which are VASP's.", "check_against_measurements": {"summary": "This method failed its check, against 20 barriers for holes by photoemission on MoS₂ and WS₂ of one or more layers. A change of insulator was 1.31 eV off (root mean square), where 0.5 was allowed and predicting no change gives 1.28. The values were 1.0 eV off, and the worst, one each of TiO₂ and ZnO, 2.5 eV. Three changes of channel on silica were 0.95 eV off, against 0.57. Six conduction edges by internal photoemission were from 0.4 eV too low to 1.4 eV too high. These figures are from before hydrogen was tethered to the anions in the melt. The channel's gap, which the barrier for electrons subtracts, is unchecked, as are the density, the permittivity and the bonds.", "properties": {}}, "caveats": ["The barriers rest on the dipoles of the film's faces, which the potential and the assumed amount of hydrogen set, and the standard errors leave that out. The potential feels no long-range field, and nothing keeps a film unpolarised. So a stack's barriers are for the film's middle, between faces whose own can differ by 2 eV. An insulator that is grown on a sheet may meet it quite differently, and its screening of the sheet's gap isn't included.", "A stack has a gap if r²SCAN gives it over 0.3 eV at its one k-point. The others are averaged in, and the mean is unsound if they are the majority.", "By our own rule, a cell is partly crystallised if its cations' strongest Bragg peak is over half a perfect crystal's. Glassy ones have 0.15 to 0.4 of it, and some lie between.", "The hybrid's gaps of these glasses can miss those of real films by about 2 eV either way. Silica's is 9.9 eV against a measured 8.9 (Afanas'ev and Stesmans, 2000).", "The quick quench leaves defects in some films, such as molecules of water, or silicon with under four anions."], "this_stack": {"electron_barrier_ev": 2.215, "hole_barrier_ev": 4.299, "r2scan_gap_at_one_k_point_ev": 1.524}, "mean_of_all_stacks": {"electron_barrier_ev": 2.137, "hole_barrier_ev": 4.378, "percent_with_a_gap": 100.0}, "partly_crystallised": false, "strongest_bragg_peak_of_the_cations": 0.122, "closest_pair_across_without_hydrogen": {"atoms": "Te–O", "angstrom": 2.93}, "hydrogens_on_no_anion": 0, "oxygens_with_two_or_more_hydrogens": 1, "quench_ps": 14.1, "structure_from_learned_potential": {"lattice_angstrom": [[12.271, 0.0, 0.0], [-6.135, 10.627, 0.0], [0.0, 0.0, 26.242]], "sites_fractional": [["Mo", 0.1699, 0.6691, 0.0659], ["Te", 0.8369, 0.3363, 0.9977], ["Te", 0.8351, 0.3361, 0.1348], ["Mo", 0.3359, 0.0009, 0.0655], ["Te", 0.0025, 0.6679, 0.9968], ["Te", 0.0026, 0.6691, 0.1342], ["Mo", 0.1704, 0.1696, 0.0662], ["Te", 0.8361, 0.8358, 0.9972], ["Te", 0.8375, 0.8369, 0.1347], ["Mo", 0.3367, 0.5022, 0.0662], ["Te", 0.0038, 0.1706, 0.9978], ["Te", 0.0031, 0.1694, 0.1346], ["Mo", 0.5029, 0.8351, 0.0656], ["Te", 0.1695, 0.502, 0.9977], ["Te", 0.1702, 0.5028, 0.1346], ["Mo", 0.5022, 0.3351, 0.067], ["Te", 0.1694, 0.0021, 0.9971], ["Te", 0.17, 0.0018, 0.1342], ["Mo", 0.6698, 0.672, 0.0665], ["Te", 0.3371, 0.3358, 0.9976], ["Te", 0.337, 0.3354, 0.1353], ["Mo", 0.8372, 0.0027, 0.0659], ["Te", 0.5025, 0.6684, 0.9971], ["Te", 0.5033, 0.6691, 0.1344], ["Mo", 0.6703, 0.1689, 0.0661], ["Te", 0.336, 0.8346, 0.9971], ["Te", 0.3372, 0.8355, 0.1344], ["Mo", 0.8362, 0.5029, 0.0659], ["Te", 0.5039, 0.1692, 0.9982], ["Te", 0.5018, 0.1657, 0.1338], ["Mo", 0.0026, 0.8353, 0.0657], ["Te", 0.6673, 0.5044, 0.9997], ["Te", 0.6702, 0.5043, 0.1342], ["Mo", 0.003, 0.3365, 0.0665], ["Te", 0.6702, 0.0025, 0.9974], ["Te", 0.6701, 0.0018, 0.1341], ["Hf", 0.7182, 0.0783, 0.3178], ["Hf", 0.818, 0.5794, 0.3479], ["Hf", 0.9298, 0.3619, 0.564], ["O", 0.6996, 0.4145, 0.3868], ["O", 0.7335, 0.4378, 0.906], ["O", 0.0646, 0.2026, 0.2964], ["B", 0.5263, 0.3896, 0.6644], ["B", 0.8645, 0.139, 0.4379], ["Hf", 0.8104, 0.8722, 0.3695], ["O", 0.3262, 0.6225, 0.6745], ["O", 0.2397, 0.9874, 0.3197], ["O", 0.4204, 0.0508, 0.6524], ["O", 0.8614, 0.4766, 0.5294], ["B", 0.0286, 0.7077, 0.5424], ["O", 0.8312, 0.9404, 0.6485], ["Hf", 0.9114, 0.5793, 0.6403], ["O", 0.0962, 0.8189, 0.8299], ["Hf", 0.7741, 0.4052, 0.4564], ["O", 0.9393, 0.2461, 0.8003], ["O", 0.8564, 0.8868, 0.7538], ["Hf", 0.2598, 0.446, 0.5511], ["B", 0.1722, 0.0415, 0.7038], ["O", 0.5532, 0.3228, 0.2224], ["B", 0.1011, 0.6176, 0.7325], ["O", 0.0487, 0.2781, 0.6718], ["O", 0.9954, 0.0065, 0.5736], ["O", 0.4552, 0.8698, 0.8334], ["Hf", 0.0793, 0.3876, 0.4426], ["B", 0.9274, 0.3688, 0.309], ["Hf", 0.5071, 0.9548, 0.6343], ["O", 0.6148, 0.1406, 0.3615], ["O", 0.567, 0.5194, 0.658], ["O", 0.0694, 0.6725, 0.5861], ["O", 0.6605, 0.4469, 0.513], ["O", 0.7583, 0.2336, 0.5424], ["O", 0.9134, 0.5944, 0.4274], ["O", 0.8771, 0.176, 0.591], ["B", 0.9862, 0.8205, 0.8421], ["B", 0.4961, 0.7622, 0.4735], ["O", 0.0678, 0.5032, 0.7513], ["B", 0.3841, 0.7439, 0.8462], ["B", 0.7999, 0.9497, 0.4842], ["O", 0.5975, 0.9851, 0.2665], ["B", 0.6389, 0.1041, 0.7424], ["O", 0.1375, 0.4647, 0.6147], ["O", 0.8298, 0.2568, 0.2964], ["O", 0.3751, 0.8254, 0.5812], ["Hf", 0.4275, 0.8396, 0.2795], ["B", 0.9483, 0.9631, 0.7862], ["O", 0.3364, 0.5142, 0.301], ["O", 0.9758, 0.7521, 0.7551], ["O", 0.213, 0.2963, 0.7676], ["O", 0.5339, 0.7832, 0.4249], ["O", 0.5285, 0.3426, 0.7101], ["O", 0.3183, 0.1836, 0.4856], ["O", 0.4209, 0.3847, 0.4448], ["O", 0.8039, 0.53, 0.703], ["O", 0.4525, 0.2329, 0.8821], ["O", 0.1401, 0.5367, 0.3996], ["O", 0.6172, 0.0225, 0.7007], ["Hf", 0.7397, 0.5523, 0.8509], ["O", 0.5661, 0.8224, 0.6516], ["B", 0.3387, 0.369, 0.7835], ["B", 0.5779, 0.4919, 0.2969], ["O", 0.2007, 0.0036, 0.4329], ["O", 0.6984, 0.5833, 0.7762], ["O", 0.9902, 0.9434, 0.3626], ["B", 0.5357, 0.8373, 0.3793], ["O", 0.7472, 0.5193, 0.5938], ["Hf", 0.681, 0.387, 0.7505], ["O", 0.3494, 0.9394, 0.2594], ["O", 0.1949, 0.3552, 0.3567], ["O", 0.3868, 0.3728, 0.533], ["O", 0.9839, 0.2038, 0.422], ["B", 0.758, 0.481, 0.5469], ["O", 0.1505, 0.7193, 0.7654], ["O", 0.9242, 0.4755, 0.3236], ["O", 0.4955, 0.3282, 0.619], ["B", 0.3133, 0.9536, 0.6722], ["O", 0.4258, 0.5454, 0.594], ["Hf", 0.9629, 0.4171, 0.8096], ["O", 0.6523, 0.2198, 0.4456], ["O", 0.6401, 0.7174, 0.718], ["O", 0.0535, 0.4863, 0.8715], ["B", 0.3771, 0.3096, 0.4884], ["O", 0.6844, 0.2293, 0.7387], ["Hf", 0.5543, 0.6466, 0.7981], ["O", 0.389, 0.5152, 0.3888], ["O", 0.081, 0.6311, 0.6815], ["O", 0.6527, 0.8987, 0.3562], ["Hf", 0.7122, 0.9148, 0.7079], ["O", 0.5493, 0.5779, 0.2754], ["O", 0.496, 0.3916, 0.3251], ["O", 0.1266, 0.7477, 0.4095], ["O", 0.4174, 0.4872, 0.7663], ["O", 0.8817, 0.7399, 0.6502], ["Hf", 0.8127, 0.7036, 0.7228], ["O", 0.2721, 0.7086, 0.8714], ["O", 0.6023, 0.0455, 0.7891], ["O", 0.0815, 0.393, 0.5193], ["O", 0.8273, 0.0715, 0.4832], ["O", 0.7541, 0.8795, 0.5298], ["B", 0.149, 0.1698, 0.7657], ["B", 0.3032, 0.1157, 0.4409], ["O", 0.9483, 0.7526, 0.5477], ["Hf", 0.8708, 0.835, 0.5886], ["O", 0.23, 0.6727, 0.2921], ["O", 0.4141, 0.7928, 0.4939], ["O", 0.6995, 0.5143, 0.2892], ["B", 0.3466, 0.0269, 0.291], ["Hf", 0.0984, 0.621, 0.3476], ["O", 0.3114, 0.8386, 0.6703], ["O", 0.2741, 0.4495, 0.4676], ["Hf", 0.5258, 0.2605, 0.3571], ["O", 0.5474, 0.7069, 0.5048], ["B", 0.0773, 0.7664, 0.7819], ["B", 0.4686, 0.3034, 0.8392], ["O", 0.0714, 0.6956, 0.4954], ["O", 0.8892, 0.7219, 0.8647], ["O", 0.8089, 0.8904, 0.4433], ["O", 0.4466, 0.1463, 0.2965], ["B", 0.5556, 0.9207, 0.8009], ["O", 0.4359, 0.832, 0.355], ["O", 0.0141, 0.1027, 0.7775], ["O", 0.613, 0.6068, 0.8608], ["O", 0.3969, 0.1697, 0.4052], ["B", 0.363, 0.4519, 0.4345], ["O", 0.83, 0.464, 0.8052], ["B", 0.6751, 0.1624, 0.4081], ["O", 0.8927, 0.4164, 0.6274], ["O", 0.2153, 0.9609, 0.6928], ["B", 0.9718, 0.081, 0.2881], ["O", 0.7679, 0.1268, 0.405], ["Hf", 0.1179, 0.8981, 0.3716], ["O", 0.8363, 0.0893, 0.7356], ["O", 0.2779, 0.6263, 0.5515], ["O", 0.456, 0.7008, 0.2551], ["Hf", 0.9929, 0.1098, 0.6308], ["O", 0.9891, 0.0102, 0.2527], ["B", 0.0338, 0.678, 0.4458], ["O", 0.9852, 0.9309, 0.8289], ["Hf", 0.5506, 0.4789, 0.5767], ["B", 0.7559, 0.1417, 0.5725], ["Hf", 0.488, 0.6376, 0.6624], ["Hf", 0.2265, 0.67, 0.6292], ["O", 0.9117, 0.3714, 0.4492], ["B", 0.9242, 0.1549, 0.7693], ["O", 0.6067, 0.8516, 0.7809], ["B", 0.3581, 0.7494, 0.5405], ["O", 0.1962, 0.0941, 0.7531], ["O", 0.7589, 0.6971, 0.3634], ["O", 0.368, 0.3106, 0.8215], ["O", 0.4208, 0.6604, 0.8361], ["O", 0.8574, 0.0286, 0.3127], ["B", 0.0992, 0.3116, 0.3207], ["B", 0.6532, 0.7555, 0.5333], ["B", 0.1189, 0.3511, 0.6342], ["O", 0.6478, 0.04, 0.5875], ["O", 0.6746, 0.6893, 0.5694], ["O", 0.0508, 0.3893, 0.3106], ["O", 0.0009, 0.7157, 0.3315], ["B", 0.4506, 0.5986, 0.2771], ["O", 0.5857, 0.3629, 0.8186], ["O", 0.1622, 0.2934, 0.5985], ["O", 0.0987, 0.0644, 0.6733], ["B", 0.3109, 0.4623, 0.3486], ["H", 0.2472, 0.6038, 0.2864], ["H", 0.6278, 0.3836, 0.2405], ["H", 0.5084, 0.2517, 0.2457], ["H", 0.0741, 0.0501, 0.2402], ["H", 0.6687, 0.3509, 0.9031], ["H", 0.2464, 0.7707, 0.8676], ["H", 0.367, 0.1925, 0.894], ["H", 0.136, 0.5624, 0.8748]]}, "structure_after_r2scan": {"lattice_angstrom": [[12.271, 0.0, 0.0], [-6.135, 10.627, 0.0], [0.0, 0.0, 26.242]], "sites_fractional": [["Mo", 0.224, 0.7125, 0.0688], ["Te", 0.8914, 0.3799, 0.999], ["Te", 0.891, 0.3789, 0.137], ["Mo", 0.3919, 0.0434, 0.0695], ["Te", 0.0584, 0.7124, 0.9995], ["Te", 0.0575, 0.712, 0.1376], ["Mo", 0.2249, 0.2145, 0.0678], ["Te", 0.8922, 0.8795, 0.9994], ["Te", 0.892, 0.8797, 0.1377], ["Mo", 0.3925, 0.5473, 0.0673], ["Te", 0.058, 0.2129, 0.9992], ["Te", 0.0588, 0.2132, 0.1368], ["Mo", 0.5574, 0.8777, 0.0688], ["Te", 0.2236, 0.5459, 0.9997], ["Te", 0.2245, 0.5443, 0.1364], ["Mo", 0.5564, 0.3779, 0.0681], ["Te", 0.2254, 0.0451, 0.0007], ["Te", 0.2242, 0.0468, 0.1367], ["Mo", 0.7253, 0.7171, 0.069], ["Te", 0.392, 0.3801, 0.9988], ["Te", 0.3904, 0.3811, 0.1358], ["Mo", 0.8939, 0.0458, 0.0683], ["Te", 0.5592, 0.7145, 0.999], ["Te", 0.5579, 0.7119, 0.1373], ["Mo", 0.7261, 0.2132, 0.0677], ["Te", 0.3911, 0.878, 0.0003], ["Te", 0.3914, 0.8757, 0.1382], ["Mo", 0.8931, 0.5463, 0.0684], ["Te", 0.5566, 0.2101, 0.0003], ["Te", 0.56, 0.2117, 0.1361], ["Mo", 0.0567, 0.8775, 0.0686], ["Te", 0.7255, 0.551, 0.0019], ["Te", 0.7246, 0.5464, 0.1362], ["Mo", 0.0564, 0.3781, 0.0681], ["Te", 0.7253, 0.0448, 0.0002], ["Te", 0.7269, 0.0465, 0.1365], ["Hf", 0.6972, 0.0715, 0.3167], ["Hf", 0.8003, 0.5751, 0.3452], ["Hf", 0.9189, 0.348, 0.5636], ["O", 0.6881, 0.4102, 0.3855], ["O", 0.7089, 0.4206, 0.9061], ["O", 0.0454, 0.1963, 0.3014], ["B", 0.521, 0.3775, 0.6633], ["B", 0.855, 0.1353, 0.4379], ["Hf", 0.7858, 0.8645, 0.3677], ["O", 0.3017, 0.6016, 0.6729], ["O", 0.2165, 0.9971, 0.3191], ["O", 0.4195, 0.0381, 0.6653], ["O", 0.8467, 0.4597, 0.5293], ["B", 0.0179, 0.6982, 0.5413], ["O", 0.8059, 0.9104, 0.6485], ["Hf", 0.8995, 0.566, 0.6392], ["O", 0.0958, 0.8001, 0.8286], ["Hf", 0.7658, 0.4042, 0.4541], ["O", 0.9256, 0.22, 0.7918], ["O", 0.8574, 0.8754, 0.7552], ["Hf", 0.2502, 0.4405, 0.5494], ["B", 0.1651, 0.0288, 0.7038], ["O", 0.5057, 0.3362, 0.2304], ["B", 0.0853, 0.5951, 0.7299], ["O", 0.0517, 0.2741, 0.6714], ["O", 0.9801, 0.9967, 0.5808], ["O", 0.4585, 0.8527, 0.8369], ["Hf", 0.0707, 0.3863, 0.4394], ["B", 0.9092, 0.3652, 0.3094], ["Hf", 0.4988, 0.9371, 0.6432], ["O", 0.5986, 0.1317, 0.3638], ["O", 0.5615, 0.5081, 0.658], ["O", 0.0573, 0.659, 0.5843], ["O", 0.65, 0.4406, 0.5118], ["O", 0.745, 0.2127, 0.5458], ["O", 0.9028, 0.5922, 0.4259], ["O", 0.8687, 0.165, 0.5957], ["B", 0.9896, 0.8091, 0.841], ["B", 0.4869, 0.7556, 0.4711], ["O", 0.0397, 0.4763, 0.7467], ["B", 0.3777, 0.7243, 0.8443], ["B", 0.784, 0.9438, 0.4836], ["O", 0.5769, 0.9798, 0.2655], ["B", 0.6412, 0.0906, 0.7505], ["O", 0.1212, 0.4512, 0.6104], ["O", 0.81, 0.253, 0.2983], ["O", 0.3748, 0.8171, 0.5856], ["Hf", 0.4056, 0.8317, 0.2722], ["B", 0.9546, 0.9536, 0.7853], ["O", 0.3143, 0.5004, 0.2992], ["O", 0.9711, 0.7315, 0.7551], ["O", 0.2173, 0.2909, 0.7608], ["O", 0.4984, 0.7661, 0.4206], ["O", 0.523, 0.3298, 0.7091], ["O", 0.3031, 0.1817, 0.4848], ["O", 0.4112, 0.3815, 0.4425], ["O", 0.7956, 0.514, 0.7029], ["O", 0.407, 0.231, 0.8733], ["O", 0.1234, 0.539, 0.3988], ["O", 0.6163, 0.0084, 0.7092], ["Hf", 0.7386, 0.5439, 0.8525], ["O", 0.5434, 0.7982, 0.6641], ["B", 0.3403, 0.3856, 0.7702], ["B", 0.5569, 0.4767, 0.2937], ["O", 0.1815, 0.0015, 0.4321], ["O", 0.6894, 0.5619, 0.7768], ["O", 0.9666, 0.9399, 0.3668], ["B", 0.5087, 0.826, 0.3753], ["O", 0.7358, 0.5087, 0.5929], ["Hf", 0.6719, 0.3722, 0.7519], ["O", 0.3224, 0.9319, 0.2639], ["O", 0.175, 0.3555, 0.3599], ["O", 0.3811, 0.3736, 0.5308], ["O", 0.9727, 0.2021, 0.4201], ["B", 0.7454, 0.469, 0.5462], ["O", 0.1426, 0.6937, 0.7641], ["O", 0.9088, 0.4744, 0.3225], ["O", 0.4872, 0.3178, 0.6175], ["B", 0.3041, 0.9385, 0.6766], ["O", 0.4132, 0.5333, 0.5981], ["Hf", 0.9433, 0.3891, 0.8059], ["O", 0.6446, 0.2183, 0.4468], ["O", 0.6385, 0.7019, 0.7215], ["O", 0.0508, 0.462, 0.8625], ["B", 0.3671, 0.3079, 0.4864], ["O", 0.6842, 0.2155, 0.7462], ["Hf", 0.5491, 0.63, 0.7977], ["O", 0.377, 0.5107, 0.3862], ["O", 0.0686, 0.6163, 0.6795], ["O", 0.63, 0.8947, 0.3563], ["Hf", 0.7042, 0.8943, 0.7113], ["O", 0.5259, 0.5616, 0.2723], ["O", 0.4821, 0.3856, 0.328], ["O", 0.1142, 0.7507, 0.4079], ["O", 0.4063, 0.4957, 0.7429], ["O", 0.8706, 0.7254, 0.6511], ["Hf", 0.8079, 0.6873, 0.7243], ["O", 0.2674, 0.6899, 0.8698], ["O", 0.6201, 0.0335, 0.7977], ["O", 0.0706, 0.3842, 0.5165], ["O", 0.8256, 0.069, 0.4837], ["O", 0.7423, 0.8725, 0.529], ["B", 0.1564, 0.164, 0.7618], ["B", 0.2871, 0.1107, 0.4406], ["O", 0.9385, 0.7438, 0.5481], ["Hf", 0.8577, 0.8228, 0.5899], ["O", 0.2068, 0.6647, 0.2872], ["O", 0.4215, 0.798, 0.4983], ["O", 0.6827, 0.5077, 0.2883], ["B", 0.3249, 0.0253, 0.2928], ["Hf", 0.0837, 0.6217, 0.3455], ["O", 0.2987, 0.8229, 0.6719], ["O", 0.2654, 0.4472, 0.4655], ["Hf", 0.5116, 0.2546, 0.3582], ["O", 0.5429, 0.698, 0.4983], ["B", 0.0732, 0.7446, 0.7815], ["B", 0.4565, 0.3145, 0.8343], ["O", 0.0593, 0.688, 0.4938], ["O", 0.8894, 0.7136, 0.8633], ["O", 0.775, 0.8802, 0.4411], ["O", 0.4304, 0.142, 0.2978], ["B", 0.5646, 0.906, 0.808], ["O", 0.412, 0.8183, 0.3483], ["O", 0.0218, 0.094, 0.7752], ["O", 0.615, 0.6039, 0.8603], ["O", 0.3852, 0.1598, 0.4069], ["B", 0.3538, 0.4495, 0.4322], ["O", 0.8199, 0.4493, 0.8069], ["B", 0.6631, 0.1562, 0.4095], ["O", 0.8797, 0.4029, 0.6261], ["O", 0.1993, 0.9438, 0.6891], ["B", 0.9557, 0.075, 0.2908], ["O", 0.7542, 0.119, 0.4067], ["Hf", 0.0971, 0.8975, 0.3705], ["O", 0.862, 0.08, 0.7187], ["O", 0.2741, 0.6232, 0.5502], ["O", 0.4357, 0.6891, 0.2545], ["Hf", 0.9673, 0.0917, 0.6399], ["O", 0.9798, 0.0048, 0.2579], ["B", 0.0234, 0.6762, 0.4439], ["O", 0.9972, 0.9235, 0.8267], ["Hf", 0.5404, 0.4721, 0.5768], ["B", 0.7454, 0.1272, 0.5787], ["Hf", 0.4625, 0.6068, 0.6714], ["Hf", 0.2145, 0.6578, 0.6276], ["O", 0.9017, 0.3681, 0.447], ["B", 0.9311, 0.1413, 0.7595], ["O", 0.6153, 0.8366, 0.7879], ["B", 0.3604, 0.7476, 0.543], ["O", 0.2088, 0.0923, 0.7506], ["O", 0.74, 0.691, 0.3625], ["O", 0.3975, 0.3772, 0.814], ["O", 0.4048, 0.6368, 0.8277], ["O", 0.8366, 0.0209, 0.312], ["B", 0.0793, 0.3072, 0.323], ["B", 0.6443, 0.7465, 0.5297], ["B", 0.1136, 0.3413, 0.6311], ["O", 0.6412, 0.0258, 0.5971], ["O", 0.6638, 0.6785, 0.5657], ["O", 0.032, 0.3846, 0.3112], ["O", 0.9851, 0.7152, 0.3304], ["B", 0.4291, 0.5849, 0.2749], ["O", 0.5719, 0.342, 0.8175], ["O", 0.1605, 0.2888, 0.596], ["O", 0.0816, 0.0491, 0.6788], ["B", 0.2934, 0.4573, 0.3477], ["H", 0.2214, 0.5948, 0.2805], ["H", 0.5956, 0.3709, 0.2276], ["H", 0.4742, 0.2555, 0.2479], ["H", 0.0663, 0.0447, 0.2469], ["H", 0.6521, 0.3318, 0.9015], ["H", 0.2496, 0.7577, 0.8735], ["H", 0.3265, 0.2133, 0.886], ["H", 0.13, 0.5401, 0.8688]]}, "definitions": "The barrier for holes is the channel's valence edge less the insulator's, and that for electrons is the insulator's conduction edge less the channel's. By our own rule, the glass's valence edge passes over one filled level for every 20 anions, which in oxides usually puts it 0.2 to 0.7 eV under the highest, and with nitrogen can put it further. Its conduction edge passes over up to as many empty levels that are spread over fewer than ten atoms.", "run_times": ["r²SCAN and HSE06 on the channel in our DFT code, 2 runs (3 to 12 atoms): 17 to 235 s each on 16 vCPUs (AMD EPYC, Intel Xeon).", "melt, quench and vibrations of the glass with PET-MAD, 6 runs (116 atoms): 936 to 1,379 s each on 4 vCPUs (Intel Xeon).", "r²SCAN relaxation of the glass in our DFT code, 6 runs (116 atoms): 225 to 926 s each on 16 vCPUs (AMD EPYC).", "levels of the glass in our DFT code, once with HSE06 and twice with dielectric-dependent PBE0, 6 runs (116 atoms): 407 to 708 s each on 16 vCPUs (AMD EPYC, Intel Xeon).", "melt and quench of the film with PET-MAD, 16 runs (174 atoms): 967 to 1,529 s each on 4 vCPUs (Intel Xeon).", "relaxation of the sheet on the film with PET-MAD and D3, 16 runs (210 atoms): 500 to 803 s each on 4 vCPUs (AMD EPYC).", "r²SCAN+rVV10 relaxation of the stack in our DFT code, 16 runs (210 atoms): 131 to 244 s each on 16 vCPUs (AMD EPYC)."]}